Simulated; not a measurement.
{"formula": "VW2Mo3", "space_group": "Cmmm", "property": "relaxed structure and formation energy", "method": {"name": "r²SCAN", "program": "dft", "known_error": "On alloys and other crystals with few anions or none in our tests, it missed measured formation enthalpies by 0.05 eV per atom and volumes by 1.5% on average. Its competing phases and elements may have used any of our builds. Put on one zero, their energies agreed within 0.13 meV per atom in nine of ten, but about one magnetic run in fifty ended in another state."}, "notes": ["A learned potential took the relaxation's first steps, and DFT finished it. No distortion of lower symmetry was looked for, except any that an order of spins or orbitals brings, so the crystal may be unstable against one.", "The values with spin–orbit coupling rest on a further run, with no atom moved. All the others leave it out.", "The hull is built from a list of measured and predicted phases of these elements, in the same method. Most of those were relaxed by a learned potential and then loosely by DFT, which in a few left the potential's cell as it was.", "In our tests the cohesive energies of 22 transition metals missed by 0.4 eV per atom on average, and a compound carries its elements' errors in proportion.", "The states at the Fermi level are averaged over about 0.1 eV.", "A label such as Mo1 counts that element's sites, in the structure's order.", "The formation energy is relative to bcc V, bcc W and bcc Mo.", "Our list of phases has no other structure of this formula, so none was compared."], "values": {"formation_energy_eV_per_atom": -0.074, "energy_above_hull_meV_per_atom": 8, "cohesive_energy_eV_per_atom": 6.32, "band_gap_eV": 0.0, "states_at_fermi_level_per_eV_per_atom": 0.45, "unenhanced_sommerfeld_coefficient_mJ_per_K2_per_mol_of_atoms": 1.05, "density_g_per_cm3": 12.77, "volume_Å3_per_atom": 15.32, "magnetic_order": "none", "formation_energy_with_spin_orbit_eV_per_atom": -0.065, "band_gap_with_spin_orbit_eV": 0.0, "states_at_fermi_level_with_spin_orbit_per_eV_per_atom": 0.44, "dimensions_of_bonding": 3, "is_polar": false, "nearest_neighbours_Å": {"Mo–Mo": 2.7, "V–Mo": 2.7, "W–Mo": 2.71}, "neighbours": {"V": "8 Mo (4 at 2.70 and 4 at 3.13 Å) and 6 W (4 at 2.71 and 2 at 3.13 Å)", "W": "8 Mo (2 at 2.71, 2 at 2.72 and 4 at 3.13 Å), 3 V (2 at 2.71 and 1 at 3.13 Å) and 3 W (2 at 2.71 and 1 at 3.12 Å)", "Mo1": "6 Mo (4 at 2.70 and 2 at 3.14 Å), 4 W at 2.71 Å and 4 V at 3.13 Å", "Mo2": "2 V at 2.70 Å, 6 Mo (4 at 2.70 to 2.73 and 2 at 3.10 to 3.14 Å) and 6 W (2 at 2.72 and 4 at 3.13 Å)"}, "lowest_mixture_of_other_formulas": [{"formula": "V2W3Mo4", "space_group": "P-3m1", "share_of_atoms": 0.5, "formation_energy_eV_per_atom": -0.103, "structure_is_by_analogy": true}, {"formula": "VW5Mo6", "space_group": "Immm", "share_of_atoms": 0.333, "formation_energy_eV_per_atom": -0.048, "structure_is_from": "Alexandria"}, {"formula": "VWMo4", "space_group": "Cmmm", "share_of_atoms": 0.167, "formation_energy_eV_per_atom": -0.082, "structure_is_from": "Alexandria"}], "energy_above_that_mixture_meV_per_atom": 8}, "structure": {"cell": {"a": 4.429, "b": 9.386, "c": 4.421}, "sites": [["V", "2a", 0, 0, 0], ["W", "4i", 0, 0.3337, 0], ["Mo", "2c", 0.5, 0, 0.5], ["Mo", "4j", 0, 0.1653, 0.5]], "relaxed_in": "r²SCAN", "before_relaxation": {"source": "a calculated one from the Alexandria database", "space_group": "Cmmm", "cell": {"a": 4.445, "b": 9.426, "c": 4.454}, "sites": [["V", "2a", 0, 0, 0], ["W", "4i", 0, 0.3338, 0], ["Mo", "2c", 0.5, 0, 0.5], ["Mo", "4j", 0, 0.1652, 0.5]]}}, "notes_on_the_results": {"notes": ["The relaxed crystal is itself among the listed phases, one from Alexandria.", "No lower state came from starting with parallel or opposed spins."]}, "run_times": {"relaxation_and_ground_state": ["The learned potential PET-OMat, first guess at the structure, which DFT may not use (6 atoms): 9 s on 4 vCPUs (AMD EPYC).", "r²SCAN single point, 11 runs: from 7 s (6 atoms, 96 k-points, spin-polarised) to 22 s (12 atoms, 180 k-points, spin-polarised, light settings) on 4 vCPUs (AMD EPYC), summing to 2.3 min.", "r²SCAN single point, 2 runs (12 atoms, 192 k-points, spin-polarised, light settings): 8 to 12 s each on 16 vCPUs (AMD EPYC).", "r²SCAN relaxation (6 atoms, 432 k-points, 5 steps): 14 s on 4 vCPUs (AMD EPYC).", "r²SCAN relaxation (6 atoms, 972 k-points, 5 steps): 12 s on 16 vCPUs (AMD EPYC).", "r²SCAN single point with band energies (6 atoms, 504 k-points, bands at 370 k-points): 9 s on 16 vCPUs (AMD EPYC).", "r²SCAN single point with density of states (6 atoms, 256 k-points, 2,048-point k-mesh for the density of states): 17 s on 4 vCPUs (AMD EPYC).", "r²SCAN+SOC single point with density of states (6 atoms, 256 k-points, 2,048-point k-mesh for the density of states): 20 s on 16 vCPUs (AMD EPYC).", "Together these used 28 vCPU-minutes."]}}